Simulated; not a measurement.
{"film": "amorphous In–Ga oxide (In:Ga = 3:1)", "defect": "one added H", "method": "Plane-wave PAW DFT in VASP 6.6.1, with the potentials In_d, Ga_d_GW, Zn, O and H, at 450 eV, in a periodic amorphous cell of about 72 metal atoms, made self-consistent at the one k-point (¼, ¼, ¼). Each run begins with a rough one in PBEsol, which in a charged cell gives a BRMIX warning, as it starts from neutral atoms. Every run is a single point at a structure that r²SCAN relaxed in our DFT code, in a cell that a learned potential had quenched. A defect's structure is a minimum from a search about one site. It needn't be the lowest there, nor its charge the stable one. The cell has one defect for about 100 O, and a uniform background cancels any charge. Its O are matched to the perfect film's by the least movement, which also names any vacant site, and a distance from the defect is from the nearest of that site and its H. The O K edge is the absorption of X-rays by one O's 1s electron, in the dipole approximation, as the mean of three polarisations. The cell is made self-consistent, without spin, with a whole 1s electron or half of one taken from that O and from the cell, in the meta-GGA r²SCAN or LAK. With that density held, the empty levels are found at four special k-points. A line's energy is its level, plus the cost in total energy of the whole hole in the same functional, plus one constant for each method, which puts crystalline ZnO's highest peak at 537.6 eV, the median of seven published spectra, which span 1.1 eV. Lines are Gaussians, 1 eV wide at half height, and there are no vibrations or excitations of a second electron. Everything is for 528 to 548 eV. The edge is where the cross-section first reaches 0.25 Mb, the mean energy is weighted by it, and a peak is a maximum that stands out by 3% of the highest. An initial-state shift is the depth of r²SCAN's 1s level with no hole, less the mean in the perfect cell. For that, the levels of the half of the atoms that lie furthest from the defect are aligned with the perfect cell's. The O is the hydroxyl's, or at a vacancy the one within 4 Å whose level the vacancy changes most, up or down. It's compared with the O at the same site of the perfect film. A film's spectrum would be the mean over all its O. The initial-state shifts aren't corrected for the charged defect's periodic images or background. In, Ga and Zn count as bonded to O within 2.65, 2.35 and 2.5 Å, and to H within 2.45, 2.2 and 2.25, and H to O within 1.3.", "film's_making": "The film is modelled by 8 cubic, periodic and stoichiometric cells of 180 atoms, with no surface and no hydrogen of their own. A learned potential cooled each from a melt, at 10 K/ps from 1,900 to 700 K, at no pressure. r²SCAN relaxed the cells to zero pressure, though a cube keeps a shear stress of about 1 GPa, and aged them: it put a vacancy (neutral, and +2) or a proton at each O, or a hydride beside each metal atom, relaxed, undid that and relaxed again, and kept any form that was over 0.04 eV lower with no O–O or metal–metal bond. A wider search can still find lower ones. A sputtered or ALD film isn't made so, and its structure may differ.", "known_errors": "At three sites in r²SCAN with a whole hole, a 3×3×3 mesh in place of the four k-points changed the cross-section by 1% on average, and moved the edge and peaks by at most 0.1 eV, though a faint peak can come or go. No larger cell was tried, and no second code has repeated a spectrum.", "lab_check": "Six measured peaks of crystalline β-Ga₂O₃, In₂O₃ and Mg(OH)₂ were compared with our nearest ones. On the scale that we had fixed beforehand, from the highest peaks of ZnO and MgO, r²SCAN's with a whole hole were 1.0 eV off on average, or 30% of the peaks' spacing, which misses our bar of 15%. That matched different peaks of MgO, so after seeing the spectra we set the scale here on ZnO alone. On it the miss is 0.5 eV (15%) with a whole hole in either functional, which is no fresh test. Half a hole does as well on the oxides, but gives no separate first peak in the hydroxide. The heights weren't checked, and we found no measured spectrum of a film like these or of a defect.", "series": "O K edges: added H atoms in amorphous In–Ga oxide (In:Ga = 3:1)", "cell": {"name": "cell 2, site 136", "atoms_with_no_defect": "In54 Ga18 O108", "side_Å": 13.36, "film's_density_g/cm³": 6.51}, "charge": "+1", "hydrogen_is": "a hydroxyl", "atoms_within_4_Å_of_the_defect_or_described_below,_by_their_numbers_in_this_cell,_xyz_in_Å": "H 180: 0.00 0.00 0.00; O 137: 0.49 -0.47 0.73; O 77: -1.08 0.79 -1.20; O 108: 0.92 -1.31 -1.89; O 171: -2.15 -1.49 0.55; In 5: -0.38 -2.41 1.25; In 12: 2.34 -1.44 -0.30; In 24: -2.73 0.48 0.17; O 136: 1.64 2.04 -1.10; In 22: 0.78 0.16 2.90; In 31: -0.91 -0.53 -2.84; O 129: 1.18 2.14 2.01; In 9: -0.30 2.88 -1.40; Ga 58: -0.73 2.78 1.86; O 134: 2.04 -1.54 2.39; O 118: 1.36 -3.24 0.11; In 51: 2.81 2.13 0.64; O 141: 3.60 0.13 -0.05; O 83: -2.46 2.40 1.11; O 116: -0.95 1.39 3.22; O 101: -0.77 -1.39 3.46; In 35: 0.39 -3.40 -1.91; O 167: -0.27 3.90 0.44", "about_this_form": ["The film doesn't go back once this defect is undone, so its changes include a lasting rearrangement."], "O": "atom 137", "is": "a hydroxyl's O", "neighbours_(and_how_many_O_each_metal_has)": "In at 2.19 Å (6 O), In at 2.29 Å (6 O), In at 2.33 Å (6 O); H at 0.992 Å", "from_the_defect_Å": 0.99, "in_the_perfect_film": "In at 2.06 Å (5 O), In at 2.16 Å (6 O), In at 2.19 Å (6 O), In at 2.32 Å (6 O)", "moved_from_there_Å": 0.85, "initial-state_shift_in_r²SCAN_eV": 0.56, "of_which_the_change_from_the_perfect_film_eV": 0.58, "absorption_in_the_perfect_film": {"cross-section_in_Mb_at_every_0.5_eV_from_528_eV": {"r²SCAN, whole hole": "0.00 0.00 0.00 0.00 0.01 0.04 0.10 0.23 0.45 0.72 1.00 1.11 0.93 0.70 0.51 0.42 0.49 0.62 0.69 0.70 0.71 0.67 0.57 0.56 0.60 0.60 0.58 0.50 0.41 0.35 0.35 0.35 0.34 0.34 0.37 0.40 0.40 0.41 0.43 0.44 0.41", "r²SCAN, half a hole": "0.00 0.00 0.00 0.01 0.03 0.07 0.15 0.28 0.45 0.71 1.03 1.21 1.11 0.80 0.55 0.53 0.63 0.72 0.78 0.84 0.84 0.72 0.68 0.73 0.76 0.76 0.71 0.60 0.49 0.46 0.43 0.39 0.38 0.41 0.43 0.44 0.45 0.47 0.49 0.47 0.46", "LAK, whole hole": "0.00 0.00 0.00 0.00 0.01 0.04 0.11 0.24 0.44 0.70 0.97 1.06 0.89 0.69 0.51 0.41 0.48 0.61 0.67 0.66 0.67 0.62 0.54 0.53 0.58 0.58 0.56 0.49 0.40 0.35 0.36 0.35 0.34 0.34 0.36 0.39 0.40 0.41 0.42 0.43 0.40"}, "peaks_in_eV_(and_Mb)": {"r²SCAN, whole hole": "533.4 (1.11), 538.0 (0.71), 540.3 (0.61)", "r²SCAN, half a hole": "533.6 (1.21), 537.8 (0.86), 540.3 (0.77)", "LAK, whole hole": "533.4 (1.07), 538.0 (0.67), 540.3 (0.58)"}, "edge_eV": {"r²SCAN, whole hole": 531.55, "r²SCAN, half a hole": 531.39, "LAK, whole hole": 531.52}, "mean_energy_eV": {"r²SCAN, whole hole": 538.59, "r²SCAN, half a hole": 538.65, "LAK, whole hole": 538.6}}, "absorption_with_the_defect": {"cross-section_in_Mb_at_every_0.5_eV_from_528_eV": {"r²SCAN, whole hole": "0.00 0.00 0.00 0.00 0.00 0.00 0.01 0.02 0.07 0.18 0.34 0.49 0.58 0.63 0.59 0.46 0.45 0.57 0.75 1.17 1.49 1.32 1.21 1.11 0.89 0.74 0.68 0.61 0.52 0.44 0.41 0.42 0.44 0.41 0.34 0.27 0.23 0.23 0.26 0.29 0.29", "r²SCAN, half a hole": "0.00 0.00 0.00 0.00 0.00 0.01 0.02 0.06 0.13 0.24 0.38 0.52 0.61 0.65 0.58 0.41 0.37 0.42 0.55 0.75 0.81 0.80 1.02 1.40 1.67 1.55 1.23 0.96 0.75 0.61 0.56 0.57 0.57 0.51 0.41 0.33 0.29 0.31 0.34 0.34 0.32", "LAK, whole hole": "0.00 0.00 0.00 0.00 0.00 0.00 0.00 0.02 0.06 0.15 0.30 0.45 0.55 0.62 0.62 0.52 0.47 0.60 0.78 1.15 1.51 1.32 1.11 1.02 0.85 0.69 0.65 0.62 0.54 0.46 0.41 0.41 0.44 0.42 0.35 0.28 0.23 0.22 0.25 0.29 0.29"}, "peaks_in_eV_(and_Mb)": {"r²SCAN, whole hole": "534.6 (0.63), 538.0 (1.49)", "r²SCAN, half a hole": "534.5 (0.65), 540.1 (1.68)", "LAK, whole hole": "534.7 (0.63), 538.0 (1.52)"}, "edge_eV": {"r²SCAN, whole hole": 532.73, "r²SCAN, half a hole": 532.54, "LAK, whole hole": 532.85}, "mean_energy_eV": {"r²SCAN, whole hole": 539.27, "r²SCAN, half a hole": 539.81, "LAK, whole hole": 539.29}}, "change_from_the_perfect_film_eV": {"edge": {"r²SCAN, whole hole": 1.18, "r²SCAN, half a hole": 1.15, "LAK, whole hole": 1.33}, "mean energy": {"r²SCAN, whole hole": 0.69, "r²SCAN, half a hole": 1.17, "LAK, whole hole": 0.69}}, "run_times": ["r²SCAN ground state, with core levels and field gradients, in VASP, 2 runs (180 to 181 atoms): 613 to 739 s each on 16 vCPUs (AMD EPYC, Intel Xeon).", "r²SCAN single point with a core hole, and its absorption at that density, in VASP, 2 runs (180 to 181 atoms): 1,925 to 3,133 s each on 16 vCPUs (AMD EPYC, Intel Xeon).", "r²SCAN single point with half a core hole, and its absorption at that density, in VASP, 2 runs (180 to 181 atoms): 2,378 to 2,575 s each on 16 vCPUs (Intel Xeon).", "LAK single point with a core hole, and its absorption at that density, in VASP, 2 runs (180 to 181 atoms): 2,282 to 4,703 s each on 16 vCPUs (AMD EPYC, Intel Xeon).", "LAK ground state, with core levels and field gradients, in VASP, 2 runs (180 to 181 atoms): 1,140 to 1,288 s each on 16 vCPUs (AMD EPYC, Intel Xeon)."]}